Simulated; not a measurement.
{"formula": "Zr6NiS2", "space_group": "P-62m", "property": "electric field gradients and quadrupole couplings", "method": {"name": "r²SCAN", "program": "our DFT code", "known_error": "In our tests on 74 crystals, 83 quadrupole couplings of various elements lay typically 10% from the measured ones, and within 25% four times in five, though small ones can be far off."}, "notes": ["The gradients are for atoms at rest. Vzz is the tensor's principal value of largest size. A coupling is the size of eQVzz/h, for the isotope's tabulated quadrupole moment Q (Stone, IAEA, INDC(NDS)-0833, 2021). A site's number counts its element's sites in the structure's order.", "The gradient at Ni is less sure than the known error says. In our repeats of gradients over 0.3 × 10²¹ V/m² that passed our other checks, our DFT code's and VASP's sizes differed by over a quarter at 17 of 48 sites of Ni and 12 of 44 of Ir, against 4% of all others."], "caution": "Some of these results are doubtful; see the notes after them.", "values": {"sites": {"Zr1": {"Vzz_1e21_V_per_m2": -11.1, "asymmetry": 0.28, "isotope": "91Zr", "quadrupole_coupling_size_MHz": 47.0, "highest_NQR_line_MHz": 13.9}, "Zr2": {"Vzz_1e21_V_per_m2": -8.7, "asymmetry": 0.21, "isotope": "91Zr", "quadrupole_coupling_size_MHz": 37.0, "highest_NQR_line_MHz": 11.0}, "Ni": {"Vzz_1e21_V_per_m2": 2.34, "asymmetry": 0.0, "isotope": "61Ni", "quadrupole_coupling_size_MHz": 9.15, "highest_NQR_line_MHz": 4.58}, "S": {"Vzz_1e21_V_per_m2": -1.54, "asymmetry": 0.0, "Vzz_axis": "along c", "isotope": "33S", "quadrupole_coupling_size_MHz": 2.59, "highest_NQR_line_MHz": 1.3}}}, "structure": {"cell": {"a": 7.285, "c": 3.606}, "sites": [["Zr", "3f", 0.4183, 0, 0], ["Zr", "3g", 0.7492, 0, 0.5], ["Ni", "1a", 0, 0, 0], ["S", "2d", "1/3", "2/3", 0.5]], "relaxed_in": "r²SCAN", "starting_structure": "a calculated one from the Alexandria database"}, "ground_state": {"method": "r²SCAN", "program": "our DFT code", "energy_above_hull_meV_per_atom": 83, "magnetic_order": "none"}, "notes_on_the_results": {"notes": ["By Löwdin's projections, S's p orbital along the axis of Vzz holds 1.55 electrons, and the two across it 1.51 each on average. These counts move charge from anions to cations, so they compare only between sites with like neighbours, and to about 0.03 electron. In our tests an imbalance of under 0.2 electron followed the gradient poorly.", "At Zr1, Zr2 and Ni, a coarser mesh of k-points may change the gradient by up to a quarter, or by 0.04 × 10²¹ V/m² where it is small.", "The remaining notes are on the crystal's structure and ground state.", "The crystal lies 83 meV per atom above another structure of this formula, one built by analogy with a form of Zr₆FeS₂, in space group Pnnm."]}, "run_times": {"this_property": ["Our DFT code, r²SCAN single point with electric field gradients (9 atoms, 2,783 k-points): 29 s on 16 vCPUs (Intel Xeon).", "Our DFT code, r²SCAN single point with electric field gradients (9 atoms, 1,458 k-points): 29 s on 4 vCPUs (AMD EPYC).", "Our DFT code, r²SCAN single point (9 atoms, 686 k-points): 22 s on 4 vCPUs (AMD EPYC).", "Together these used 11 vCPU-minutes."]}}